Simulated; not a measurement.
{"formula": "ZrC5H5Br3", "space_group": "P-1", "property": "orbital make-up of the electronic states", "method": {"name": "r²SCAN+rVV10, with Löwdin's projections of the states", "program": "our DFT code", "known_error": "In our tests on 61 crystals, our DFT code and VASP agreed within 0.05 eV on a centre and 1 point on a share nine times in ten, but another choice of orbitals often changes a share by 10 to 60% of itself, and typically moves a centre by 0.1 eV, or by 0.3 for an early metal's d and 0.7 for a metal's p."}, "notes": ["Our DFT code projects the states on free atoms' orbitals, made orthogonal by Löwdin's method, and our own script averages over energy, so counts and shares are approximate.", "A shell's centre is the mean energy of the middle 80% of its filled states, over all its element's atoms, and its marks are the means around their 10% and 90% points. Its count includes its share of the bonds, so a formally empty shell has one too.", "Energies are from the valence-band top, and states are counted down to −12 eV, or −17 for Zr 4d, C 2p and Br 4p. A shell may have gaps between its marks, so its centre is a mean and needn't be a level. Weight in a distant band can pull a mark far out, and the centre too.", "The shares of the highest filled and the lowest empty state are means over any states that are degenerate with them. Those within 0.3 eV can differ, since a flatter band nearby can outweigh that state.", "The rest of the states lies in shells that aren't named, such as most elements' outer s, or in no orbital, as between the atoms. Most metals' empty p shells aren't projected on, so their neighbours' counts and shares take in part of that weight.", "These states are calculated without spin–orbit coupling, which would split Br 4p.", "The remaining notes are on the crystal's structure and ground state.", "The gap in r²SCAN+rVV10 is typically 20 to 30% too narrow, by our tests."], "values": {"filled_shells": {"Zr 4d": {"electrons_per_atom": 2.5, "centre_eV": null, "lower_mark_eV": null, "upper_mark_eV": -0.9}, "C 2p": {"electrons_per_atom": 3.1, "centre_eV": null, "lower_mark_eV": null, "upper_mark_eV": -1.0}, "H 1s": {"electrons_per_atom": 0.7, "centre_eV": -6.05, "lower_mark_eV": -8.6, "upper_mark_eV": -4.1}, "Br 4p": {"electrons_per_atom": 5.4, "centre_eV": -2.0, "lower_mark_eV": -3.5, "upper_mark_eV": -0.6}}, "shares_within_0.3_eV_of_the_valence_band_top_percent": {"Br 4p": 55, "C 2p": 38, "Zr 4d": 6, "the rest": 1}, "shares_within_0.3_eV_of_the_conduction_band_bottom_percent": {"Zr 4d": 74, "Br 4p": 14, "C 2p": 8, "the rest": 3}, "shares_of_the_highest_filled_state_percent": {"Br 4p": 53, "C 2p": 40, "Zr 4d": 6, "the rest": 1}, "shares_of_the_lowest_empty_state_percent": {"Zr 4d": 76, "Br 4p": 12, "C 2p": 10, "the rest": 3}}, "structure": {"cell": {"a": 6.6, "b": 7.124, "c": 9.042, "alpha": 100.47, "beta": 92.26, "gamma": 102.87}, "sites": [["Zr", "2i", 0.2199, 0.4265, 0.3356], ["C", "2i", 0.0645, 0.8766, 0.7606], ["C", "2i", 0.083, 0.2945, 0.0643], ["C", "2i", 0.0909, 0.7377, 0.8496], ["C", "2i", 0.1262, 0.0724, 0.2092], ["C", "2i", 0.2188, 0.1796, 0.1022], ["H", "2i", 0.1105, 0.3907, 0.9843], ["H", "2i", 0.1719, 0.9346, 0.6843], ["H", "2i", 0.1913, 0.9702, 0.2593], ["H", "2i", 0.2219, 0.6703, 0.8517], ["H", "2i", 0.3673, 0.1755, 0.0572], ["Br", "2i", 0.0425, 0.322, 0.5987], ["Br", "2i", 0.4357, 0.6779, 0.1919], ["Br", "2i", 0.4684, 0.7241, 0.5783]], "relaxed_in": "r²SCAN+rVV10", "starting_structure": "a measured one from the Crystallography Open Database"}, "ground_state": {"method": "r²SCAN+rVV10", "program": "our DFT code", "energy_above_hull_meV_per_atom": 88, "magnetic_order": "none"}, "notes_on_the_results": {"notes": ["Part of Zr 4d lies far down, among the s bands, which pull its lower mark down to −9.6 eV, and can pull its centre too, which comes out at −2.61 eV, so neither is given as a value.", "Part of C 2p lies far down, among the s bands, which pull its lower mark down to −10.0 eV, and can pull its centre too, which comes out at −4.88 eV, so neither is given as a value."]}, "run_times": {"this_property": ["Our DFT code, r²SCAN+rVV10 single point with density of states (28 atoms, 48 k-points, 504-point k-mesh for the density of states): 82 s on 16 vCPUs (AMD EPYC)."]}}